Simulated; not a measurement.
{"formula": "Y2O2(SO4)", "space_group": "C2/c", "property": "band gap under pressure", "method": {"name": "r²SCAN, from cells of slightly less and more volume with the shape and atoms relaxed, at 0 K", "program": "dft", "known_error": "In our tests of r²SCAN on nine mostly stiff crystals without moments, the gap's dE/d ln V was on average 1.0 eV from the measured one and its dE/dP 7 meV per GPa, though a soft crystal's error per GPa can be many times that."}, "notes": ["The remaining notes are on the crystal's structure and ground state.", "The gap in r²SCAN is typically 20 to 30% too narrow, by our tests."], "structure": {"cell": {"a": 13.374, "b": 4.154, "c": 8.022, "beta": 108.01}, "sites": [["Y", "8f", 0.1718, 0.0092, 0.0847], ["S", "4e", 0, 0.4443, 0.25], ["O", "8f", 0.0002, 0.2322, 0.3996], ["O", "8f", 0.095, 0.3557, 0.7986], ["O", "8f", 0.2453, 0.4807, 0.623]], "relaxed_in": "r²SCAN", "starting_structure": "a calculated one from the Open Quantum Materials Database"}, "values": {"gap_slope_with_pressure_meV_per_GPa": 21.6, "gap_slope_with_log_volume_eV": -2.84, "least_direct_gap_slope_with_log_volume_eV": -2.42, "hydrostatic_bulk_modulus_GPa": 131}, "ground_state": {"method": "r²SCAN", "program": "dft", "energy_above_hull_meV_per_atom": 0, "band_gap_eV": 5.87, "magnetic_order": "none"}, "notes_on_the_results": {"notes": ["With 2% less and more volume (steps of 0.02 in ln V), and the shape and atoms relaxed, the pressure changes by +2.76 and −2.50 GPa, which is a bulk modulus of 131 GPa. Each 1% of volume changes a by 0.37%, b by 0.28% and c by 0.36%, and the angles too.", "The r²SCAN gap changes by +56 meV when squeezed and by −57 meV when stretched, so dE/d ln V is −2.84 eV and dE/dP is 21.6 meV per GPa.", "The least direct gap changes by +48 meV when squeezed and by −49 meV when stretched, so its dE/d ln V is −2.42 eV and its dE/dP is 18.5 meV per GPa."]}, "run_times": {"this_property": ["r²SCAN relaxation in a fixed cell, 7 runs (18 atoms, 200 k-points): from 14 s (2 steps) to 26 s (5 steps) on 16 vCPUs, summing to 2.1 min.", "r²SCAN single point with band energies, 3 runs (18 atoms, 60 k-points, bands at 63 k-points): 8 s each on 16 vCPUs (AMD EPYC), summing to 24 s.", "Together these used 40 vCPU-minutes."]}}